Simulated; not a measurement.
{"formula": "Sc3Sb2P", "space_group": "Fddd", "property": "electric field gradients and quadrupole couplings", "method": {"name": "r²SCAN", "program": "dft", "known_error": "In our tests on 74 crystals, 83 quadrupole couplings of various elements lay typically 10% from the measured ones, and within 25% four times in five, though small ones can be far off."}, "notes": ["The gradients are for atoms at rest. Vzz is the tensor's principal value of largest size. A coupling is the size of eQVzz/h, for the isotope's tabulated quadrupole moment Q (Stone, IAEA, INDC(NDS)-0833, 2021). A site's number counts its element's sites in the structure's order.", "Spin–orbit coupling is left out, which can move the gradients at and beside Sb. In our tests it moved some heavy elements' by next to nothing, and Bi's in Bi₂Se₃ by over half."], "caution": "Some of these results are doubtful; see the notes after them.", "structure": {"origin_choice": 2, "cell": {"a": 8.078, "b": 11.402, "c": 24.028}, "sites": [["Sc", "16e", 0.3503, 0.125, 0.125], ["Sc", "32h", 0.1143, 0.3651, 0.2128], ["Sb", "16g", 0.125, 0.125, 0.3773], ["Sb", "16g", 0.125, 0.125, 0.5446], ["P", "16g", 0.125, 0.125, 0.0415]], "relaxed_in": "r²SCAN", "starting_structure": "a calculated one from the Alexandria database"}, "values": {"sites": {"Sc1": {"Vzz_1e21_V_per_m2": -0.22, "asymmetry": 0.74, "isotope": "45Sc", "quadrupole_coupling_size_MHz": 1.16, "highest_NQR_line_MHz": 0.233}, "Sc2": {"Vzz_1e21_V_per_m2": 0.29, "asymmetry": 0.14, "isotope": "45Sc", "quadrupole_coupling_size_MHz": 1.56, "highest_NQR_line_MHz": 0.335}, "Sb1": {"Vzz_1e21_V_per_m2": -3.08, "asymmetry": 0.31, "Vzz_axis": "towards a neighbouring Sc", "isotope": "121Sb", "quadrupole_coupling_size_MHz": 40.4, "highest_NQR_line_MHz": 11.9}, "Sb2": {"Vzz_1e21_V_per_m2": -2.68, "asymmetry": 0.57, "Vzz_axis": "at 43° to its shortest bond (to Sc)", "isotope": "121Sb", "quadrupole_coupling_size_MHz": 35.2, "highest_NQR_line_MHz": 9.99}, "P": {"Vzz_1e21_V_per_m2": 0.44, "asymmetry": 0.63}}}, "ground_state": {"method": "r²SCAN", "program": "dft", "energy_above_hull_meV_per_atom": 40, "magnetic_order": "none"}, "notes_on_the_results": {"notes": ["At Sb2, a coarser mesh of k-points changes the gradient by 5%.", "By Löwdin's projections, Sb1's p orbital along the axis of Vzz holds 1.36 electrons, and the two across it 1.35 each on average; Sb2's p orbital along the axis of Vzz holds 1.36 electrons, and the two across it 1.34 each on average. These counts move charge from anions to cations, so they compare only between sites with like neighbours, and to about 0.03 electron. In our tests an imbalance of under 0.2 electron followed the gradient poorly.", "At Sc1, Sc2 and P, a coarser mesh of k-points may change the gradient by up to a quarter, or by 0.04 × 10²¹ V/m² where it is small."]}, "run_times": {"this_property": ["r²SCAN single point with electric field gradients, 2 runs (24 atoms): 25 s (144 k-points) and 55 s (351 k-points) on 16 vCPUs (Intel Xeon).", "r²SCAN single point (24 atoms, 144 k-points): 21 s on 16 vCPUs (AMD EPYC).", "Together these used 27 vCPU-minutes."]}}